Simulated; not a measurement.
{"formula": "Rb3U2NpSe6", "space_group": "C2/m", "property": "effective masses", "method": {"name": "r²SCAN+rVV10 without spin–orbit coupling or phonons, as the bare bands' conductivity masses, averaged over each edge's carriers at 300 K", "program": "The DFT code and BoltzTraP2 26.3.1"}, "notes": ["A carrier's mass is the harmonic mean over directions.", "The distance to the next band is the least at one k-point, among the states within 0.1 eV of the edge.", "The masses are averaged over magnetic domains.", "The moments are held in their order, which a real crystal may have lost at 300 K. Another order, even of nearly the same energy, can halve or double a heavy mass.", "Values are capped at 50 mₑ. A heavier mass is only rough, and the interpolation's noise can make it far too light.", "In reality an actinide's 5f bands are much changed by spin–orbit coupling and by correlation, which are left out, so the figures for any edge that is made of them are only a rough guide.", "The remaining notes are on the crystal's structure and ground state.", "A partly filled 5f shell has several states in r²SCAN, and a calculation can end in one that is up to 0.1 eV per atom above the lowest, with another gap and another ranking of the magnetic orders.", "The ground state's moments on uranium and neptunium are the spins alone, without the orbital moments that spin–orbit coupling brings. The real moments on uranium and neptunium, and their order, may be quite different, or they may vanish.", "r²SCAN puts the filled 5f levels of uranium and neptunium too high and the empty ones too low, so the real gap may be much wider than r²SCAN's.", "The ground state's band edges weren't searched for again with spin–orbit coupling, so its gap with that may be too wide. The ground state's two gaps alone don't show whether spin–orbit coupling has inverted the bands.", "With spin–orbit coupling a gap in r²SCAN+rVV10 is usually too narrow, unless the bands are inverted, so it needn't be nearer the real one than the gap without.", "r²SCAN+rVV10 can choose the wrong magnetic order, or give one to a crystal that really has none."], "caution": "Some of these results are doubtful; see the notes after them.", "values": {"electron_mass_mₑ": 0.59, "electron_masses_by_direction_mₑ": {"along b": 0.5, "normal to the bc plane": 0.57, "along c": 0.76}, "electron_density_of_states_mass_mₑ": 1.1, "effective_density_of_conduction_states_at_300_K_per_cm3": 2.9e+19, "distance_to_the_next_conduction_band_of_its_spin_eV": 0.01, "hole_mass_mₑ": 4.1, "hole_masses_by_direction_mₑ": {"along a": 2.1, "along b": 4.3, "normal to the ab plane": "over 50"}, "hole_density_of_states_mass_mₑ": 4.7, "effective_density_of_valence_states_at_300_K_per_cm3": 2.6e+20, "distance_to_the_next_valence_band_of_its_spin_eV": 0.02}, "structure": {"cell": {"a": 7.5, "b": 12.975, "c": 8.297, "beta": 107.48}, "sites": [["Rb", "2a", 0, 0, 0], ["Rb", "4g", 0, 0.3335, 0], ["U", "4h", 0, 0.1668, 0.5], ["Np", "2d", 0, 0.5, 0.5], ["Se", "4i", 0.2338, 0, 0.7023], ["Se", "8j", 0.2344, 0.3336, 0.7026]], "relaxed_in": "r²SCAN+rVV10", "starting_structure": "a calculated one from the Alexandria database"}, "ground_state": {"method": "r²SCAN+rVV10", "program": "dft", "energy_above_hull_meV_per_atom": 0, "magnetic_order": "antiferromagnetic"}, "notes_on_the_results": {"notes": ["Spin–orbit coupling, which is left out, takes much of r²SCAN+rVV10's gap, so the real masses may be far from these, and even several times lighter.", "Holes: 2.07 mₑ along a, 4.34 along b and 80 normal to the ab plane, with a harmonic mean of 4.13. Their density-of-states mass, with all bands and valleys, is 4.70 mₑ. At the edge's own wavevector, the next band of its spin lies 0.12 eV lower. Among the states within 0.1 eV of the edge, that vertical distance falls to about 0.02 eV.", "The gap of these bands, 0.37 eV, is well under HSE06's, 1.18, so their edges may be other states than the real ones, or have other shapes.", "The magnetic cell is twice as large as the crystal's primitive cell. That folds the bands, so the next band can be the same one, brought from another wavevector."], "on_the_method": {"known_error": "We have no test on magnets or on bands as narrow as its holes', whose masses depend strongly on the functional, and whose real carriers often hop as small polarons."}}, "run_times": {"this_property": ["r²SCAN+rVV10 single point with band energies, 5 runs (24 atoms, 60 k-points, spin-polarised): from 73 min (bands at 42 k-points) to 2.2 h (bands at 320 k-points) on 16 vCPUs, summing to 8.7 h.", "BoltzTraP2, band interpolation and Boltzmann transport (24 atoms, 18 bands, 546 irreducible k-points): 9 s on 4 vCPUs (AMD EPYC).", "Together these used 140 vCPU-hours."]}}